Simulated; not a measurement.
{"formula": "InNpI4", "space_group": "C2/c", "property": "orbital make-up of the electronic states", "method": {"name": "r²SCAN+rVV10, with Löwdin's projections of the states", "program": "our DFT code", "known_error": "In our tests on 61 crystals, our DFT code and VASP agreed within 0.05 eV on a centre and 1 point on a share nine times in ten, but another choice of orbitals often changes a share by 10 to 60% of itself, and typically moves a centre by 0.1 eV, or by 0.3 for an early metal's d and 0.7 for a metal's p."}, "notes": ["Our DFT code projects the states on free atoms' orbitals, made orthogonal by Löwdin's method, and our own script averages over energy, so counts and shares are approximate.", "A shell's centre is the mean energy of the middle 80% of its filled states, over all its element's atoms, and its marks are the means around their 10% and 90% points. Its count includes its share of the bonds, so a formally empty shell has one too.", "Energies are from the valence-band top, and states are counted down to −12 eV, or −17 for In 5s, In 5p, Np 6d and I 5p. A shell may have gaps between its marks, so its centre is a mean and needn't be a level. Weight in a distant band can pull a mark far out, and the centre too.", "In reality the 5f states of Np are much changed by spin–orbit coupling and by correlation, which are left out, so their figures are only a rough guide.", "The shares of the highest filled and the lowest empty state are means over any states that are degenerate with them. Those within 0.3 eV can differ, since a flatter band nearby can outweigh that state.", "The rest of the states lies in shells that aren't named, such as most elements' outer s, or in no orbital, as between the atoms. Most metals' empty p shells aren't projected on, so their neighbours' counts and shares take in part of that weight.", "The d shell of Np is wide enough to take in part of the neighbours' states, so its weight in the filled states can be too high.", "These states are calculated without spin–orbit coupling, which would split I 5p and In 5p.", "The remaining notes are on the crystal's structure and ground state.", "A partly filled 5f shell has several states in r²SCAN, and a calculation can end in one that is up to 0.1 eV per atom above the lowest, with another gap and another ranking of the magnetic orders.", "The ground state's moments on neptunium are the spins alone, without the orbital moments that spin–orbit coupling brings. The real moments on neptunium, and their order, may be quite different, or they may vanish.", "r²SCAN puts the filled 5f levels of neptunium too high and the empty ones too low, so the real gap may be much wider than r²SCAN's, as it was by 1.5 to 2 eV in our tests of three dioxides.", "With spin–orbit coupling a gap in r²SCAN+rVV10 is usually too narrow, so it needn't be nearer the real one than the gap without.", "r²SCAN+rVV10 can choose the wrong magnetic order, or give one to a crystal that really has none."], "caution": "The crystal's structure or ground state is in some doubt; see the notes after the results.", "structure": {"cell": {"a": 19.533, "b": 4.578, "c": 13.877, "beta": 121.09}, "sites": [["In", "4e", 0, 0.2417, 0.25], ["Np", "4c", 0.25, 0.25, 0], ["I", "8f", 0.0811, 0.2595, 0.9645], ["I", "8f", 0.1968, 0.2497, 0.3193]], "relaxed_in": "r²SCAN+rVV10", "starting_structure": "a calculated one from the Alexandria database"}, "values": {"filled_shells": {"In 5s": {"electrons_per_atom": 2.0, "centre_eV": -3.0, "lower_mark_eV": -4.8, "upper_mark_eV": -0.5}, "In 5p": {"electrons_per_atom": 1.0, "centre_eV": null, "lower_mark_eV": null, "upper_mark_eV": -2.0}, "Np 6d": {"electrons_per_atom": 1.9, "centre_eV": null, "lower_mark_eV": null, "upper_mark_eV": -1.6}, "Np 5f": {"electrons_per_atom": 4.2, "centre_eV": -0.71, "lower_mark_eV": -1.8, "upper_mark_eV": -0.4}, "I 5p": {"electrons_per_atom": 5.2, "centre_eV": -2.65, "lower_mark_eV": -3.9, "upper_mark_eV": -1.5}}, "shares_within_0.3_eV_of_the_valence_band_top_percent": {"Np 5f": 41, "I 5p": 38, "In 5s": 18, "Np 6d": 2, "the rest": 1}, "shares_within_0.3_eV_of_the_conduction_band_bottom_percent": {"Np 5f": 90, "Np 6d": 5, "I 5p": 3, "the rest": 2}, "shares_of_the_highest_filled_state_percent": {"I 5p": 49, "Np 5f": 25, "In 5s": 24, "the rest": 1}, "shares_of_the_lowest_empty_state_percent": {"Np 6d": 84, "I 5p": 5, "the rest": 11}, "other_spins_edge_below_the_valence_band_top_eV": 0.22, "other_spins_edge_above_the_conduction_band_bottom_eV": 0.65, "top_and_bottom_have_opposite_spins": false}, "ground_state": {"method": "r²SCAN+rVV10", "program": "our DFT code", "energy_above_hull_meV_per_atom": 65, "magnetic_order": "ferromagnetic", "kind_of_order_is_decided_in_this_method": false}, "notes_on_the_results": {"notes": ["Part of In 5p lies far down, among the s bands, which pull its lower mark down to −12.6 eV, and can pull its centre too, which comes out at −4.12 eV, so neither is given as a value.", "Part of Np 6d lies far down, among the s bands, which pull its lower mark down to −12.7 eV, and can pull its centre too, which comes out at −4.07 eV, so neither is given as a value.", "The remaining notes are on the crystal's structure and ground state.", "The magnetic order is undecided, since the lowest states are too close to rank with confidence.", "The gap depends on the order: in r²SCAN+rVV10 and on the same k-points, another state, with opposed spins and no net moment, has a gap that is 0.14 eV wider."]}, "run_times": {"this_property": ["Our DFT code, r²SCAN+rVV10 single point with density of states, with its SCF unconverged (12 atoms, 6×6×6 k-mesh, 13×13×13 k-mesh for the density of states, spin-polarised): 6.5 min on 16 vCPUs (AMD EPYC).", "Our DFT code, r²SCAN+rVV10 single point with density of states (12 atoms, 6×6×6 k-mesh, 13×13×13 k-mesh for the density of states, spin-polarised): 29 min on 32 vCPUs (Intel Xeon).", "Together these used 17 vCPU-hours."]}}